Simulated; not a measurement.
{"formula": "Pt5AlGe", "space_group": "P4/mmm", "property": "electric field gradients and quadrupole couplings", "method": {"name": "r²SCAN", "program": "dft", "known_error": "These runs use's own PAW data, which differ from the ground state's."}, "notes": ["The gradients are for atoms at rest. Vzz is the tensor's principal value of largest size. A coupling is the size of eQVzz/h, for the isotope's tabulated quadrupole moment Q (Stone, IAEA, INDC(NDS)-0833, 2021). A site's number counts its element's sites in the structure's order.", "Spin–orbit coupling is left out, which can move the gradients at and beside Pt. In our tests it moved some heavy elements' by next to nothing, and Bi's in Bi₂Se₃ by over half."], "caution": "Some of these results are doubtful; see the notes after them.", "structure": {"cell": {"a": 3.928, "c": 7.048}, "sites": [["Pt", "1a", 0, 0, 0], ["Pt", "4i", 0, 0.5, 0.2743], ["Al", "1c", 0.5, 0.5, 0], ["Ge", "1b", 0, 0, 0.5]], "relaxed_in": "r²SCAN", "starting_structure": "a calculated one from the Open Quantum Materials Database"}, "values": {"sites": {"Pt1": {"Vzz_1e21_V_per_m2": -10.7, "asymmetry": 0.0, "Vzz_axis": "along c"}, "Pt2": {"Vzz_1e21_V_per_m2": -8.49, "asymmetry": 0.59, "Vzz_axis": "at right angles to c"}, "Al": {"Vzz_1e21_V_per_m2": -0.32, "asymmetry": 0.0, "isotope": "27Al", "quadrupole_coupling_size_MHz": 1.12, "highest_NQR_line_MHz": 0.337}, "Ge": {"Vzz_1e21_V_per_m2": 1.15, "asymmetry": 0.0, "isotope": "73Ge", "quadrupole_coupling_size_MHz": 5.43, "highest_NQR_line_MHz": 0.905}}}, "ground_state": {"method": "r²SCAN", "program": "dft", "energy_above_hull_meV_per_atom": 3, "magnetic_order": "none"}, "notes_on_the_results": {"notes": ["By Löwdin's projections in the DFT code, Pt1's d orbitals hold 9.05 electrons, and dxy + dx²−y² − (dxz + dyz)/2 − dz² is +0.03, with z along the axis of Vzz; Pt2's d orbitals hold 9.01 electrons, and dxy + dx²−y² − (dxz + dyz)/2 − dz² is +0.12, with z along the axis of Vzz. These counts move charge from anions to cations, so they compare only between sites with like neighbours, and to about 0.03 electron. A positive imbalance makes Vzz more positive, but uneven p orbitals, which aren't counted, often outweigh it.", "The gradient at Pt1 and Pt2 is what is left of large parts that cancel.", "At Al and Ge, a coarser mesh of k-points may change the gradient by up to a quarter, or by 0.04 × 10²¹ V/m² where it is small.", "We haven't compared a gradient at Pt1 and Pt2 with measurement, so the known error doesn't cover it."]}, "run_times": {"this_property": ["r²SCAN single point with electric field gradients (7 atoms, 3,600 k-points): 98 s on 4 vCPUs (Intel Xeon).", "r²SCAN single point with electric field gradients on a coarser k-mesh as a check (7 atoms, 1,690 k-points): 42 s on 4 vCPUs (Intel Xeon).", "r²SCAN single point (7 atoms, 810 k-points): 18 s on 4 vCPUs (AMD EPYC).", "Together these used 11 vCPU-minutes."]}}